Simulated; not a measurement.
{"formula": "Al2GeTe4", "space_group": "I-4", "property": "piezoelectric response", "method": {"name": "r²SCAN+rVV10, from the Berry phases and stresses of strained cells, the Born charges and the vibrations at Γ, at 0 K, with the response to a field in r²SCAN", "program": "dft", "known_error": "In our tests of r²SCAN on three crystals like wurtzite, d₃₃ was 2 to 20% from the measured one, and a soft crystal's coefficients, or those whose electrons' and atoms' parts largely cancel, can be much further off."}, "notes": ["The coefficients are the independent ones of one domain, in Voigt's notation, with x along a and y in the plane of a and b. e is for a held strain, and d for a free crystal. Both change sign in the inverted crystal.", "The values leave out spin–orbit coupling.", "The remaining notes are on the crystal's structure and ground state.", "Without spin–orbit coupling, a narrow gap in r²SCAN+rVV10 of a compound of Sb, Te, Hg or Tl can be too wide as well as too narrow."], "structure": {"cell": {"a": 6.385, "c": 11.414}, "sites": [["Al", "2a", 0, 0, 0], ["Al", "2c", 0, 0.5, 0.25], ["Ge", "2b", 0, 0, 0.5], ["Te", "8g", 0.2257, 0.2365, 0.8604]], "relaxed_in": "r²SCAN+rVV10", "starting_structure": "a calculated one from the Open Quantum Materials Database"}, "values": {"largest_longitudinal_e_C_per_m2": null, "largest_longitudinal_d_pC_per_N": null, "largest_shear_d_pC_per_N": null, "size_of_hydrostatic_d_pC_per_N": null, "largest_longitudinal_g_mV_m_per_N": null, "largest_thickness_coupling_k2_percent": null, "largest_shear_thickness_coupling_k2_percent": null, "largest_clamped_film_e31f_C_per_m2": null, "largest_harvesting_figure_GPa": null, "e_C_per_m2": null, "d_pC_per_N": null}, "ground_state": {"method": "r²SCAN+rVV10", "program": "dft", "energy_above_hull_meV_per_atom": 98, "magnetic_order": "none"}, "notes_on_the_results": {"notes": ["No reliable coefficients were found. With the atoms free, the lowest eigenvalue of the elastic constants, which counts a shear's constant twice, is −20.7 GPa, so in this method the structure is mechanically unstable. The lowest eigenvalue belongs to a strain in the proportions ε₁ = −0.1, ε₂ = 0.1, ε₆ = 1, with x along a and y in the plane of a and b. What the strained cells gave in r²SCAN+rVV10 follows. Those numbers are for a cell that is held in this shape, and don't count as results. Elastic constants, with the atoms free and no field: C₁₁ = 40.7, C₁₂ = 18.6, C₁₃ = 26.3, C₃₃ = 32.8, C₄₄ = 3.8, C₆₆ = −10.1 and C₁₆ = 2.2 GPa. Piezoelectric stress coefficients, with x along a and y in the plane of a and b: e₁₄ = 0.63, e₁₅ = −0.24, e₃₁ = −0.06 and e₃₆ = 0.24 C/m²."]}, "run_times": {"this_property": ["r²SCAN+rVV10 finite-difference Γ-point phonons with their ground state (7 atoms, 75 k-points): 23 s on 16 vCPUs (AMD EPYC).", "r²SCAN DFPT permittivity and Born charges with their ground state (7 atoms, 75 k-points, further k-points of its own for the field's response): 19 s on 16 vCPUs (Intel Xeon).", "r²SCAN+rVV10 single point with Berry-phase polarisation, 3 runs (7 atoms, 6×6×6 k-mesh): 35 to 63 s each on 4 vCPUs (Intel Xeon), summing to 2.7 min.", "r²SCAN+rVV10 single point with Berry-phase polarisation, 2 runs (7 atoms, 6×6×6 k-mesh): 8 to 9 s each on 16 vCPUs (AMD EPYC).", "Together these used 26 vCPU-minutes."]}}